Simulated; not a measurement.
{"formula": "Rb2Te3", "space_group": "Pnma", "property": "self-trapping of a carrier as a small polaron", "of": {"carrier": "hole"}, "method": {"name": "r²SCAN+rVV10 supercell at one k-point, searched from several distortions in PBEsol, with the carrier's self-interaction avoided by taking its energy from an orbital of the distorted, neutral cell and its forces from a run with a twentieth of it", "program": "VASP 6.6.1, with our DFT code for the permittivities", "known_error": "In 34 cases in oxides and halides, of which only three were free holes, it agreed with measurement on whether a carrier traps itself."}, "notes": ["A starting distortion around a single atom was calculated for Te, and for no other element.", "The values leave out spin–orbit coupling.", "The remaining notes are on the crystal's structure and ground state.", "Without spin–orbit coupling, a narrow gap in r²SCAN+rVV10 of a compound of Sb, Te, Hg or Tl can be too wide as well as too narrow."], "structure": {"cell": {"a": 16.203, "b": 10.618, "c": 4.646}, "sites": [["Rb", "8d", 0.1234, 0.0314, 0.2188], ["Te", "4c", 0.0139, 0.25, 0.7024], ["Te", "4c", 0.2413, 0.25, 0.7822], ["Te", "4c", 0.376, 0.25, 0.1744]], "relaxed_in": "r²SCAN+rVV10", "starting_structure": "a measured one from the Crystallography Open Database"}, "values": {"trapping_energy_eV": 0.0}, "ground_state": {"method": "r²SCAN+rVV10", "program": "our DFT code", "energy_above_hull_meV_per_atom": 0, "magnetic_order": "none"}, "notes_on_the_results": {"notes": ["The supercell has 60 atoms, and its images lie 10.6 Å apart. In that cell, at one mean-value k-point, away from Γ, VASP relaxed six starting distortions with PBEsol, in which none bound the hole, and then the likeliest of them with r²SCAN+rVV10. In r²SCAN+rVV10, at that k-point, the undistorted cell's highest filled orbital is 95% on Te, counting only what lies within spheres about the atoms.", "No self-trapped hole was found. From the likeliest starting structure it spread too far to count as localised in both functionals, even when the forces that it exerts on the atoms were artificially increased. So the trapping energy is given as 0. A large polaron, wider than the cell, isn't ruled out."]}, "run_times": {"this_property": ["Our DFT code, r²SCAN single point, 2 runs (20 atoms): 14 s (16 k-points) and 23 s (48 k-points) on 4 vCPUs.", "Our DFT code, r²SCAN single point with band energies, 4 runs (20 atoms, 36 k-points): from 42 s (bands at 4 k-points) to 93 s (bands at 19 k-points) on 4 vCPUs, summing to 5.1 min.", "Our DFT code, r²SCAN DFPT Γ-point phonons, permittivity and Born charges with their ground state (20 atoms, 36 k-points, 108-point k-mesh for the density and further k-points of its own for the field's response): 11 min on 16 vCPUs (Intel Xeon).", "pydefect, finite-size charge corrections, 2 runs: 4 to 5 s each on 4 vCPUs (AMD EPYC)."]}}